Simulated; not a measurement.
{"material": "amorphous Dy₁O₁.₀₉N₀.₂₇ on GaN", "family": "amorphous insulators on GaN and silicon carbide", "design": {"channel": "GaN", "host": "Dy", "guest": null, "share": 0.2, "nitrogen": 0.2}, "what": "one periodic stack of amorphous Dy₁O₁.₀₉N₀.₂₇ and GaN(0001), with two interfaces", "formula": "Dy44Ga120H18N134O54", "method": "Quenched from the melt with the learned potential PET-MAD, and partly relaxed in r²SCAN (our DFT code) with the channel's inner planes held. The barriers use this stack's line-up, HSE06 edges for the channel, and dielectric-dependent PBE0 edges for the vibrating glass. The channel is two mirrored halves, whose backs are capped with hydrogen and face each other across a gap.", "check_against_measurements": {"summary": "Barriers for holes were compared with 18 photoemission values from three groups, mostly of simple oxides on GaN. A change of insulator within one group's values was 0.63 eV off, against 1.03 eV for predicting no change, but among the metal oxides alone it was hardly better than predicting no change. Barriers for electrons failed the same check (1.6 eV off, no better than no change), and oxynitrides, the interface's own dipole and the other properties are unchecked.", "properties": {"barrier for holes": {"bar": "missed, with an error in a change of 0.63 eV, where 0.5 was allowed and predicting no change gives 1.03", "least_change_taken_as_resolved": "0.65 eV"}}, "failed": {"barrier for electrons": "an error in a change of 1.63 eV, against a bar of 0.50 and 1.60 for predicting no change"}}, "known_limit": "Against 12 measured cases on GaN and SiC, ten of this method's conduction edges were within about 0.8 eV, as often high as low. MgO's was about 3 eV too low, and that of an oxide of Al and Ti 1.5 eV too high. So a change in the barrier for electrons between insulators was no better than predicting none. Where our DFT code holds a lanthanide's 4f shell in the core, it uses pslibrary's PAW files with an added f projector. That projector was set by agreement with VASP, so a repeat in VASP isn't wholly independent.", "caveats": ["The learned potential treated Dy as Y. DFT has Dy with its 4f shell in the core, so the edges leave out any 4f levels.", "By our own rule, a cell is partly crystallised if its cations' strongest Bragg peak is over half a perfect crystal's. Glassy ones have 0.15 to 0.4 of it, and some lie between.", "The hybrid's gaps of these glasses can miss those of real films by about 2 eV either way. Silica's is 9.9 eV against a measured 8.9 (Afanas'ev and Stesmans, 2000), and MgO's barriers on GaN are 2.3 eV for holes and 0.1 for electrons, against a measured 1.2 and 2.8 (Supardan and colleagues, 2019)."], "quench_ps": 13.8, "partly_crystallised": false, "strongest_bragg_peak_of_the_cations": 0.269, "barriers_ev": {"electrons": 1.116, "holes": -0.543}, "r2scan_gap_at_one_k_point_ev": 1.275, "largest_force_left_ev_angstrom": 0.145, "structure_from_learned_potential": {"lattice_angstrom": [[9.567, 5.524, 0.0], [-9.567, 5.524, 0.0], [0.0, 0.0, 48.708]], "sites_fractional": [["Ga", 0.9874, 0.4919, 0.5768], ["Ga", 0.1582, 0.8232, 0.5781], ["Ga", 0.0055, 0.0055, 0.5724], ["Ga", 0.1713, 0.3486, 0.5796], ["Ga", 0.3398, 0.6726, 0.5757], ["Ga", 0.3286, 0.1646, 0.578], ["Ga", 0.4998, 0.4937, 0.5748], ["Ga", 0.6651, 0.8265, 0.5746], ["Ga", 0.4973, 0.0024, 0.5665], ["Ga", 0.662, 0.3326, 0.5764], ["Ga", 0.831, 0.6701, 0.579], ["Ga", 0.8224, 0.1526, 0.5773], ["N", 0.1634, 0.6588, 0.5642], ["N", 0.325, 0.9944, 0.5638], ["N", 0.1723, 0.1788, 0.563], ["N", 0.3384, 0.5066, 0.5627], ["N", 0.5024, 0.8369, 0.5615], ["N", 0.4948, 0.3245, 0.5624], ["N", 0.6657, 0.662, 0.5623], ["N", 0.83, 0.9952, 0.5622], ["N", 0.6666, 0.1684, 0.5619], ["N", 0.8274, 0.5016, 0.5637], ["N", 0.9998, 0.8319, 0.563], ["N", 0.9914, 0.3254, 0.5649], ["Ga", 0.166, 0.6652, 0.5234], ["Ga", 0.3288, 0.9995, 0.5222], ["Ga", 0.1687, 0.1702, 0.5231], ["Ga", 0.3335, 0.4999, 0.5229], ["Ga", 0.5003, 0.8313, 0.5211], ["Ga", 0.4992, 0.3319, 0.5227], ["Ga", 0.6673, 0.6654, 0.5226], ["Ga", 0.8328, 0.9999, 0.5223], ["Ga", 0.6699, 0.1699, 0.5215], ["Ga", 0.8328, 0.5011, 0.5234], ["Ga", 0.9991, 0.8318, 0.523], ["Ga", 0.9998, 0.3322, 0.5239], ["N", 0.0, 0.5, 0.5096], ["N", 0.1667, 0.8333, 0.5096], ["N", 0.0, 0.0, 0.5096], ["N", 0.1667, 0.3333, 0.5096], ["N", 0.3333, 0.6667, 0.5096], ["N", 0.3333, 0.1667, 0.5096], ["N", 0.5, 0.5, 0.5096], ["N", 0.6667, 0.8333, 0.5096], ["N", 0.5, 0.0, 0.5096], ["N", 0.6667, 0.3333, 0.5096], ["N", 0.8333, 0.6667, 0.5096], ["N", 0.8333, 0.1667, 0.5096], ["Ga", 0.0, 0.5, 0.4694], ["Ga", 0.1667, 0.8333, 0.4694], ["Ga", 0.0, 0.0, 0.4694], ["Ga", 0.1667, 0.3333, 0.4694], ["Ga", 0.3333, 0.6667, 0.4694], ["Ga", 0.3333, 0.1667, 0.4694], ["Ga", 0.5, 0.5, 0.4694], ["Ga", 0.6667, 0.8333, 0.4694], ["Ga", 0.5, 0.0, 0.4694], ["Ga", 0.6667, 0.3333, 0.4694], ["Ga", 0.8333, 0.6667, 0.4694], ["Ga", 0.8333, 0.1667, 0.4694], ["N", 0.1667, 0.6667, 0.4562], ["N", 0.3333, 1.0, 0.4562], ["N", 0.1667, 0.1667, 0.4562], ["N", 0.3333, 0.5, 0.4562], ["N", 0.5, 0.8333, 0.4562], ["N", 0.5, 0.3333, 0.4562], ["N", 0.6667, 0.6667, 0.4562], ["N", 0.8333, 1.0, 0.4562], ["N", 0.6667, 0.1667, 0.4562], ["N", 0.8333, 0.5, 0.4562], ["N", 0.0, 0.8333, 0.4562], ["N", 1.0, 0.3333, 0.4562], ["Ga", 0.1667, 0.6667, 0.4161], ["Ga", 0.3333, 1.0, 0.4161], ["Ga", 0.1667, 0.1667, 0.4161], ["Ga", 0.3333, 0.5, 0.4161], ["Ga", 0.5, 0.8333, 0.4161], ["Ga", 0.5, 0.3333, 0.4161], ["Ga", 0.6667, 0.6667, 0.4161], ["Ga", 0.8333, 1.0, 0.4161], ["Ga", 0.6667, 0.1667, 0.4161], ["Ga", 0.8333, 0.5, 0.4161], ["Ga", 0.0, 0.8333, 0.4161], ["Ga", 1.0, 0.3333, 0.4161], ["N", 0.0, 0.5, 0.4029], ["N", 0.1667, 0.8333, 0.4029], ["N", 0.0, 0.0, 0.4029], ["N", 0.1667, 0.3333, 0.4029], ["N", 0.3333, 0.6667, 0.4029], ["N", 0.3333, 0.1667, 0.4029], ["N", 0.5, 0.5, 0.4029], ["N", 0.6667, 0.8333, 0.4029], ["N", 0.5, 0.0, 0.4029], ["N", 0.6667, 0.3333, 0.4029], ["N", 0.8333, 0.6667, 0.4029], ["N", 0.8333, 0.1667, 0.4029], ["Ga", 0.0, 0.5, 0.3627], ["Ga", 0.1667, 0.8333, 0.3627], ["Ga", 0.0, 0.0, 0.3627], ["Ga", 0.1667, 0.3333, 0.3627], ["Ga", 0.3333, 0.6667, 0.3627], ["Ga", 0.3333, 0.1667, 0.3627], ["Ga", 0.5, 0.5, 0.3627], ["Ga", 0.6667, 0.8333, 0.3627], ["Ga", 0.5, 0.0, 0.3627], ["Ga", 0.6667, 0.3333, 0.3627], ["Ga", 0.8333, 0.6667, 0.3627], ["Ga", 0.8333, 0.1667, 0.3627], ["N", 0.1667, 0.6667, 0.3496], ["N", 0.3333, 1.0, 0.3496], ["N", 0.1667, 0.1667, 0.3496], ["N", 0.3333, 0.5, 0.3496], ["N", 0.5, 0.8333, 0.3496], ["N", 0.5, 0.3333, 0.3496], ["N", 0.6667, 0.6667, 0.3496], ["N", 0.8333, 1.0, 0.3496], ["N", 0.6667, 0.1667, 0.3496], ["N", 0.8333, 0.5, 0.3496], ["N", 0.0, 0.8333, 0.3496], ["N", 1.0, 0.3333, 0.3496], ["H", 0.3333, 1.0, 0.3287], ["H", 0.1667, 0.1667, 0.3287], ["H", 0.3333, 0.5, 0.3287], ["H", 0.5, 0.8333, 0.3287], ["H", 0.6667, 0.6667, 0.3287], ["H", 0.6667, 0.1667, 0.3287], ["H", 0.8333, 0.5, 0.3287], ["H", 0.0, 0.8333, 0.3287], ["H", 1.0, 0.3333, 0.3287], ["Ga", 0.0108, 0.5063, 0.9987], ["Ga", 0.1634, 0.8373, 0.0013], ["Ga", 0.9944, 0.999, 0.9976], ["Ga", 0.1619, 0.3294, 0.0002], ["Ga", 0.3339, 0.6698, 0.0], ["Ga", 0.3373, 0.1695, 0.0066], ["Ga", 0.4963, 0.4966, 0.0011], ["Ga", 0.6669, 0.8369, 0.0063], ["Ga", 0.5006, 0.0016, 0.9998], ["Ga", 0.6843, 0.3292, 0.9976], ["Ga", 0.831, 0.6642, 0.9966], ["Ga", 0.8242, 0.1878, 0.9967], ["N", 0.1721, 0.6758, 0.014], ["N", 0.3334, 0.0007, 0.0139], ["N", 0.1648, 0.1627, 0.0129], ["N", 0.3289, 0.499, 0.0132], ["N", 0.4997, 0.8349, 0.0141], ["N", 0.5104, 0.3339, 0.0124], ["N", 0.6662, 0.6671, 0.0124], ["N", 0.8324, 0.0115, 0.0106], ["N", 0.6585, 0.1607, 0.0157], ["N", 0.8395, 0.505, 0.0119], ["N", 0.9925, 0.8333, 0.0123], ["N", 0.9989, 0.3337, 0.0131], ["Ga", 0.1668, 0.6671, 0.0534], ["Ga", 0.3338, 0.9986, 0.0542], ["Ga", 0.1649, 0.166, 0.0537], ["Ga", 0.3322, 0.5001, 0.0532], ["Ga", 0.4985, 0.8337, 0.0542], ["Ga", 0.504, 0.3344, 0.0535], ["Ga", 0.6677, 0.6657, 0.0535], ["Ga", 0.8352, 0.0045, 0.0527], ["Ga", 0.6662, 0.1662, 0.0541], ["Ga", 0.8346, 0.5008, 0.0522], ["Ga", 0.9982, 0.8327, 0.0526], ["Ga", 0.999, 0.3334, 0.0529], ["N", 0.0, 0.5, 0.0665], ["N", 0.1667, 0.8333, 0.0665], ["N", 0.0, 0.0, 0.0665], ["N", 0.1667, 0.3333, 0.0665], ["N", 0.3333, 0.6667, 0.0665], ["N", 0.3333, 0.1667, 0.0665], ["N", 0.5, 0.5, 0.0665], ["N", 0.6667, 0.8333, 0.0665], ["N", 0.5, 0.0, 0.0665], ["N", 0.6667, 0.3333, 0.0665], ["N", 0.8333, 0.6667, 0.0665], ["N", 0.8333, 0.1667, 0.0665], ["Ga", 0.0, 0.5, 0.1066], ["Ga", 0.1667, 0.8333, 0.1066], ["Ga", 0.0, 0.0, 0.1066], ["Ga", 0.1667, 0.3333, 0.1066], ["Ga", 0.3333, 0.6667, 0.1066], ["Ga", 0.3333, 0.1667, 0.1066], ["Ga", 0.5, 0.5, 0.1066], ["Ga", 0.6667, 0.8333, 0.1066], ["Ga", 0.5, 0.0, 0.1066], ["Ga", 0.6667, 0.3333, 0.1066], ["Ga", 0.8333, 0.6667, 0.1066], ["Ga", 0.8333, 0.1667, 0.1066], ["N", 0.1667, 0.6667, 0.1198], ["N", 0.3333, 1.0, 0.1198], ["N", 0.1667, 0.1667, 0.1198], ["N", 0.3333, 0.5, 0.1198], ["N", 0.5, 0.8333, 0.1198], ["N", 0.5, 0.3333, 0.1198], ["N", 0.6667, 0.6667, 0.1198], ["N", 0.8333, 1.0, 0.1198], ["N", 0.6667, 0.1667, 0.1198], ["N", 0.8333, 0.5, 0.1198], ["N", 0.0, 0.8333, 0.1198], ["N", 1.0, 0.3333, 0.1198], ["Ga", 0.1667, 0.6667, 0.16], ["Ga", 0.3333, 1.0, 0.16], ["Ga", 0.1667, 0.1667, 0.16], ["Ga", 0.3333, 0.5, 0.16], ["Ga", 0.5, 0.8333, 0.16], ["Ga", 0.5, 0.3333, 0.16], ["Ga", 0.6667, 0.6667, 0.16], ["Ga", 0.8333, 1.0, 0.16], ["Ga", 0.6667, 0.1667, 0.16], ["Ga", 0.8333, 0.5, 0.16], ["Ga", 0.0, 0.8333, 0.16], ["Ga", 1.0, 0.3333, 0.16], ["N", 0.0, 0.5, 0.1731], ["N", 0.1667, 0.8333, 0.1731], ["N", 0.0, 0.0, 0.1731], ["N", 0.1667, 0.3333, 0.1731], ["N", 0.3333, 0.6667, 0.1731], ["N", 0.3333, 0.1667, 0.1731], ["N", 0.5, 0.5, 0.1731], ["N", 0.6667, 0.8333, 0.1731], ["N", 0.5, 0.0, 0.1731], ["N", 0.6667, 0.3333, 0.1731], ["N", 0.8333, 0.6667, 0.1731], ["N", 0.8333, 0.1667, 0.1731], ["Ga", 0.0, 0.5, 0.2133], ["Ga", 0.1667, 0.8333, 0.2133], ["Ga", 0.0, 0.0, 0.2133], ["Ga", 0.1667, 0.3333, 0.2133], ["Ga", 0.3333, 0.6667, 0.2133], ["Ga", 0.3333, 0.1667, 0.2133], ["Ga", 0.5, 0.5, 0.2133], ["Ga", 0.6667, 0.8333, 0.2133], ["Ga", 0.5, 0.0, 0.2133], ["Ga", 0.6667, 0.3333, 0.2133], ["Ga", 0.8333, 0.6667, 0.2133], ["Ga", 0.8333, 0.1667, 0.2133], ["N", 0.1667, 0.6667, 0.2264], ["N", 0.3333, 1.0, 0.2264], ["N", 0.1667, 0.1667, 0.2264], ["N", 0.3333, 0.5, 0.2264], ["N", 0.5, 0.8333, 0.2264], ["N", 0.5, 0.3333, 0.2264], ["N", 0.6667, 0.6667, 0.2264], ["N", 0.8333, 1.0, 0.2264], ["N", 0.6667, 0.1667, 0.2264], ["N", 0.8333, 0.5, 0.2264], ["N", 0.0, 0.8333, 0.2264], ["N", 1.0, 0.3333, 0.2264], ["H", 0.3333, 1.0, 0.2474], ["H", 0.1667, 0.1667, 0.2474], ["H", 0.3333, 0.5, 0.2474], ["H", 0.5, 0.8333, 0.2474], ["H", 0.6667, 0.6667, 0.2474], ["H", 0.6667, 0.1667, 0.2474], ["H", 0.8333, 0.5, 0.2474], ["H", 0.0, 0.8333, 0.2474], ["H", 1.0, 0.3333, 0.2474], ["O", 0.5742, 0.9523, 0.8198], ["O", 0.93, 0.1251, 0.8397], ["Dy", 0.049, 0.0526, 0.6951], ["Dy", 0.7184, 0.9451, 0.7448], ["Dy", 0.9416, 0.6587, 0.6501], ["O", 0.895, 0.5871, 0.7785], ["O", 0.9229, 0.8574, 0.8084], ["Dy", 0.3578, 0.4729, 0.8764], ["Dy", 0.2358, 0.9479, 0.6483], ["O", 0.2226, 0.1544, 0.8009], ["O", 0.8371, 0.7017, 0.6165], ["O", 0.158, 0.3037, 0.9628], ["Dy", 0.1284, 0.6024, 0.879], ["Dy", 0.0433, 0.1602, 0.9312], ["O", 0.646, 0.8056, 0.6121], ["Dy", 0.4487, 0.3198, 0.8217], ["N", 0.5076, 0.4779, 0.7871], ["Dy", 0.8898, 0.2271, 0.8743], ["O", 0.318, 0.1457, 0.6165], ["Dy", 0.9402, 0.4274, 0.9334], ["O", 0.4218, 0.9641, 0.9054], ["O", 0.6275, 0.2652, 0.6712], ["O", 0.4948, 0.9964, 0.9623], ["O", 0.1525, 0.7924, 0.6154], ["Dy", 0.1171, 0.6527, 0.7644], ["Dy", 0.1405, 0.9053, 0.8211], ["O", 0.9722, 0.9852, 0.9599], ["O", 0.1947, 0.878, 0.78], ["O", 0.4993, 0.2442, 0.9249], ["O", 0.5194, 0.5002, 0.6709], ["O", 0.1196, 0.689, 0.8314], ["Dy", 0.0972, 0.2552, 0.8114], ["N", 0.4281, 0.9555, 0.6682], ["O", 0.4852, 0.55, 0.9128], ["N", 0.2946, 0.1804, 0.6738], ["N", 0.1604, 0.4271, 0.9029], ["Dy", 0.6906, 0.375, 0.871], ["O", 0.7758, 0.452, 0.9117], ["O", 0.321, 0.0014, 0.8505], ["Dy", 0.326, 0.3858, 0.6977], ["O", 0.093, 0.2953, 0.7024], ["O", 0.7544, 0.1003, 0.6144], ["N", 0.5608, 0.3121, 0.7295], ["O", 0.1032, 0.7076, 0.9141], ["O", 0.3517, 0.6914, 0.8623], ["O", 0.1935, 0.0972, 0.7345], ["Dy", 0.8512, 0.9032, 0.6348], ["O", 0.6101, 0.8092, 0.6643], ["Dy", 0.1748, 0.592, 0.6318], ["Dy", 0.6109, 0.4764, 0.9333], ["O", 0.2969, 0.562, 0.6726], ["N", 0.9257, 0.1045, 0.7742], ["Dy", 0.4763, 0.9445, 0.8609], ["N", 0.7737, 0.285, 0.9669], ["Dy", 0.3885, 0.7705, 0.6948], ["N", 0.8727, 0.9028, 0.7229], ["Dy", 0.9279, 0.4948, 0.8185], ["O", 0.82, 0.6544, 0.9584], ["O", 0.9143, 0.3992, 0.7304], ["O", 0.9595, 0.4849, 0.615], ["Dy", 0.4982, 0.3159, 0.6422], ["O", 0.2822, 0.4218, 0.8327], ["O", 0.6498, 0.3042, 0.6138], ["Dy", 0.8037, 0.2916, 0.638], ["O", 0.9535, 0.0977, 0.6594], ["N", 0.4529, 0.3263, 0.8681], ["Dy", 0.4516, 0.1276, 0.7005], ["Dy", 0.2723, 0.6087, 0.8196], ["Dy", 0.3409, 0.1232, 0.8927], ["Dy", 0.6782, 0.264, 0.7594], ["Dy", 0.756, 0.4237, 0.7017], ["O", 0.0168, 0.8842, 0.6619], ["O", 0.4696, 0.4638, 0.965], ["Dy", 0.785, 0.9643, 0.8103], ["O", 0.1719, 0.868, 0.9639], ["N", 0.1982, 0.4046, 0.6174], ["Dy", 0.6204, 0.1416, 0.9297], ["O", 0.3769, 0.6968, 0.9629], ["O", 0.8085, 0.6207, 0.686], ["Dy", 0.4469, 0.6133, 0.7617], ["O", 0.0873, 0.5351, 0.9643], ["O", 0.7121, 0.4707, 0.8281], ["N", 0.081, 0.448, 0.7917], ["N", 0.5735, 0.0425, 0.7459], ["Dy", 0.5567, 0.9265, 0.6342], ["O", 0.3793, 0.7281, 0.614], ["O", 0.2134, 0.6643, 0.725], ["Dy", 0.085, 0.4948, 0.6959], ["Dy", 0.4431, 0.9627, 0.7842], ["Dy", 0.0577, 0.3132, 0.7482], ["Dy", 0.3749, 0.2717, 0.76], ["Dy", 0.1487, 0.2031, 0.6358], ["O", 0.5081, 0.1935, 0.7899], ["Dy", 0.0262, 0.9679, 0.762], ["O", 0.8642, 0.1915, 0.9195], ["O", 0.3437, 0.7229, 0.7818], ["O", 0.6705, 0.7938, 0.7787], ["Dy", 0.3132, 0.5009, 0.9428], ["Dy", 0.31, 0.8229, 0.9401], ["O", 0.5073, 0.4693, 0.612], ["Dy", 0.696, 0.7255, 0.6962], ["O", 0.6604, 0.1571, 0.8763], ["O", 0.5424, 0.7394, 0.7231], ["N", 0.2966, 0.4095, 0.7428], ["O", 0.1234, 0.0386, 0.9095], ["Dy", 0.0083, 0.8278, 0.9362], ["N", 0.9247, 0.428, 0.8617], ["O", 0.9133, 0.4462, 0.6693], ["Dy", 0.4721, 0.6025, 0.6373], ["O", 0.0168, 0.0324, 0.6092], ["O", 0.1496, 0.7008, 0.6678], ["Dy", 0.7331, 0.6264, 0.7947]]}, "structure_after_r2scan": {"lattice_angstrom": [[9.567, 5.524, 0.0], [-9.567, 5.524, 0.0], [0.0, 0.0, 48.708]], "sites_fractional": [["Ga", 0.9921, 0.4954, 0.5774], ["Ga", 0.163, 0.8264, 0.5786], ["Ga", 0.0088, 0.0074, 0.5729], ["Ga", 0.1735, 0.3499, 0.5802], ["Ga", 0.3447, 0.675, 0.5759], ["Ga", 0.3322, 0.1662, 0.5784], ["Ga", 0.5027, 0.4945, 0.5753], ["Ga", 0.6699, 0.8287, 0.5747], ["Ga", 0.5007, 0.0039, 0.5672], ["Ga", 0.6666, 0.3347, 0.5768], ["Ga", 0.8349, 0.6715, 0.5795], ["Ga", 0.8262, 0.1551, 0.5775], ["N", 0.1677, 0.6614, 0.5644], ["N", 0.3287, 0.9965, 0.5638], ["N", 0.1757, 0.18, 0.5631], ["N", 0.3414, 0.5079, 0.5629], ["N", 0.5067, 0.8389, 0.5615], ["N", 0.4988, 0.326, 0.5626], ["N", 0.6689, 0.663, 0.5625], ["N", 0.8339, 0.9977, 0.5621], ["N", 0.6695, 0.17, 0.562], ["N", 0.8317, 0.5037, 0.5639], ["N", 0.0034, 0.8339, 0.5633], ["N", 0.9941, 0.3281, 0.565], ["Ga", 0.1663, 0.6654, 0.5237], ["Ga", 0.3293, 0.9997, 0.5225], ["Ga", 0.1693, 0.1705, 0.5234], ["Ga", 0.3339, 0.5, 0.5232], ["Ga", 0.5007, 0.8317, 0.5214], ["Ga", 0.4996, 0.3319, 0.523], ["Ga", 0.6676, 0.6654, 0.5229], ["Ga", 0.8333, 0.0002, 0.5225], ["Ga", 0.67, 0.1701, 0.5219], ["Ga", 0.8333, 0.5015, 0.5237], ["Ga", 0.9995, 0.832, 0.5233], ["Ga", 1.0, 0.3326, 0.5242], ["N", 0.0, 0.5, 0.5096], ["N", 0.1667, 0.8333, 0.5096], ["N", 0.0, 0.0, 0.5096], ["N", 0.1667, 0.3333, 0.5096], ["N", 0.3333, 0.6667, 0.5096], ["N", 0.3333, 0.1667, 0.5096], ["N", 0.5, 0.5, 0.5096], ["N", 0.6667, 0.8333, 0.5096], ["N", 0.5, 0.0, 0.5096], ["N", 0.6667, 0.3333, 0.5096], ["N", 0.8333, 0.6667, 0.5096], ["N", 0.8333, 0.1667, 0.5096], ["Ga", 0.0, 0.5, 0.4694], ["Ga", 0.1667, 0.8333, 0.4694], ["Ga", 0.0, 0.0, 0.4694], ["Ga", 0.1667, 0.3333, 0.4694], ["Ga", 0.3333, 0.6667, 0.4694], ["Ga", 0.3333, 0.1667, 0.4694], ["Ga", 0.5, 0.5, 0.4694], ["Ga", 0.6667, 0.8333, 0.4694], ["Ga", 0.5, 0.0, 0.4694], ["Ga", 0.6667, 0.3333, 0.4694], ["Ga", 0.8333, 0.6667, 0.4694], ["Ga", 0.8333, 0.1667, 0.4694], ["N", 0.1667, 0.6667, 0.4562], ["N", 0.3333, 1.0, 0.4562], ["N", 0.1667, 0.1667, 0.4562], ["N", 0.3333, 0.5, 0.4562], ["N", 0.5, 0.8333, 0.4562], ["N", 0.5, 0.3333, 0.4562], ["N", 0.6667, 0.6667, 0.4562], ["N", 0.8333, 1.0, 0.4562], ["N", 0.6667, 0.1667, 0.4562], ["N", 0.8333, 0.5, 0.4562], ["N", 0.0, 0.8333, 0.4562], ["N", 1.0, 0.3333, 0.4562], ["Ga", 0.1667, 0.6667, 0.4161], ["Ga", 0.3333, 1.0, 0.4161], ["Ga", 0.1667, 0.1667, 0.4161], ["Ga", 0.3333, 0.5, 0.4161], ["Ga", 0.5, 0.8333, 0.4161], ["Ga", 0.5, 0.3333, 0.4161], ["Ga", 0.6667, 0.6667, 0.4161], ["Ga", 0.8333, 1.0, 0.4161], ["Ga", 0.6667, 0.1667, 0.4161], ["Ga", 0.8333, 0.5, 0.4161], ["Ga", 0.0, 0.8333, 0.4161], ["Ga", 1.0, 0.3333, 0.4161], ["N", 0.0, 0.5, 0.4029], ["N", 0.1667, 0.8333, 0.4029], ["N", 0.0, 0.0, 0.4029], ["N", 0.1667, 0.3333, 0.4029], ["N", 0.3333, 0.6667, 0.4029], ["N", 0.3333, 0.1667, 0.4029], ["N", 0.5, 0.5, 0.4029], ["N", 0.6667, 0.8333, 0.4029], ["N", 0.5, 0.0, 0.4029], ["N", 0.6667, 0.3333, 0.4029], ["N", 0.8333, 0.6667, 0.4029], ["N", 0.8333, 0.1667, 0.4029], ["Ga", 0.0, 0.5, 0.3627], ["Ga", 0.1667, 0.8333, 0.3627], ["Ga", 0.0, 0.0, 0.3627], ["Ga", 0.1667, 0.3333, 0.3627], ["Ga", 0.3333, 0.6667, 0.3627], ["Ga", 0.3333, 0.1667, 0.3627], ["Ga", 0.5, 0.5, 0.3627], ["Ga", 0.6667, 0.8333, 0.3627], ["Ga", 0.5, 0.0, 0.3627], ["Ga", 0.6667, 0.3333, 0.3627], ["Ga", 0.8333, 0.6667, 0.3627], ["Ga", 0.8333, 0.1667, 0.3627], ["N", 0.1667, 0.6667, 0.3496], ["N", 0.3333, 1.0, 0.3496], ["N", 0.1667, 0.1667, 0.3496], ["N", 0.3333, 0.5, 0.3496], ["N", 0.5, 0.8333, 0.3496], ["N", 0.5, 0.3333, 0.3496], ["N", 0.6667, 0.6667, 0.3496], ["N", 0.8333, 1.0, 0.3496], ["N", 0.6667, 0.1667, 0.3496], ["N", 0.8333, 0.5, 0.3496], ["N", 0.0, 0.8333, 0.3496], ["N", 1.0, 0.3333, 0.3496], ["H", 0.3333, 1.0, 0.3287], ["H", 0.1667, 0.1667, 0.3287], ["H", 0.3333, 0.5, 0.3287], ["H", 0.5, 0.8333, 0.3287], ["H", 0.6667, 0.6667, 0.3287], ["H", 0.6667, 0.1667, 0.3287], ["H", 0.8333, 0.5, 0.3287], ["H", 0.0, 0.8333, 0.3287], ["H", 1.0, 0.3333, 0.3287], ["Ga", 0.01, 0.5051, 0.9982], ["Ga", 0.1623, 0.8356, 0.0009], ["Ga", 0.9936, 0.9966, 0.9974], ["Ga", 0.1597, 0.3267, 0.0001], ["Ga", 0.3333, 0.668, 0.9998], ["Ga", 0.3366, 0.1685, 0.0058], ["Ga", 0.4949, 0.4945, 0.0007], ["Ga", 0.666, 0.8355, 0.0057], ["Ga", 0.4995, 0.0001, 0.9993], ["Ga", 0.6839, 0.3267, 0.9974], ["Ga", 0.8289, 0.661, 0.996], ["Ga", 0.8226, 0.1852, 0.9965], ["N", 0.1717, 0.6743, 0.0137], ["N", 0.3323, 0.9996, 0.0136], ["N", 0.1641, 0.161, 0.0128], ["N", 0.3277, 0.4968, 0.0131], ["N", 0.4989, 0.8334, 0.0138], ["N", 0.5098, 0.3326, 0.0124], ["N", 0.6648, 0.6655, 0.0121], ["N", 0.8318, 0.0095, 0.0106], ["N", 0.6572, 0.1584, 0.0157], ["N", 0.8386, 0.5031, 0.0119], ["N", 0.9913, 0.8306, 0.0122], ["N", 0.9977, 0.3325, 0.0131], ["Ga", 0.1667, 0.667, 0.0532], ["Ga", 0.3337, 0.9986, 0.0537], ["Ga", 0.1649, 0.1659, 0.0535], ["Ga", 0.3318, 0.4998, 0.053], ["Ga", 0.4985, 0.8337, 0.0538], ["Ga", 0.5039, 0.334, 0.0532], ["Ga", 0.6676, 0.6655, 0.0532], ["Ga", 0.8349, 0.0044, 0.0524], ["Ga", 0.6658, 0.1658, 0.0539], ["Ga", 0.8345, 0.5007, 0.052], ["Ga", 0.9979, 0.8323, 0.0524], ["Ga", 0.9988, 0.3334, 0.0527], ["N", 0.0, 0.5, 0.0665], ["N", 0.1667, 0.8333, 0.0665], ["N", 0.0, 0.0, 0.0665], ["N", 0.1667, 0.3333, 0.0665], ["N", 0.3333, 0.6667, 0.0665], ["N", 0.3333, 0.1667, 0.0665], ["N", 0.5, 0.5, 0.0665], ["N", 0.6667, 0.8333, 0.0665], ["N", 0.5, 0.0, 0.0665], ["N", 0.6667, 0.3333, 0.0665], ["N", 0.8333, 0.6667, 0.0665], ["N", 0.8333, 0.1667, 0.0665], ["Ga", 0.0, 0.5, 0.1066], ["Ga", 0.1667, 0.8333, 0.1066], ["Ga", 0.0, 0.0, 0.1066], ["Ga", 0.1667, 0.3333, 0.1066], ["Ga", 0.3333, 0.6667, 0.1066], ["Ga", 0.3333, 0.1667, 0.1066], ["Ga", 0.5, 0.5, 0.1066], ["Ga", 0.6667, 0.8333, 0.1066], ["Ga", 0.5, 0.0, 0.1066], ["Ga", 0.6667, 0.3333, 0.1066], ["Ga", 0.8333, 0.6667, 0.1066], ["Ga", 0.8333, 0.1667, 0.1066], ["N", 0.1667, 0.6667, 0.1198], ["N", 0.3333, 1.0, 0.1198], ["N", 0.1667, 0.1667, 0.1198], ["N", 0.3333, 0.5, 0.1198], ["N", 0.5, 0.8333, 0.1198], ["N", 0.5, 0.3333, 0.1198], ["N", 0.6667, 0.6667, 0.1198], ["N", 0.8333, 1.0, 0.1198], ["N", 0.6667, 0.1667, 0.1198], ["N", 0.8333, 0.5, 0.1198], ["N", 0.0, 0.8333, 0.1198], ["N", 1.0, 0.3333, 0.1198], ["Ga", 0.1667, 0.6667, 0.16], ["Ga", 0.3333, 1.0, 0.16], ["Ga", 0.1667, 0.1667, 0.16], ["Ga", 0.3333, 0.5, 0.16], ["Ga", 0.5, 0.8333, 0.16], ["Ga", 0.5, 0.3333, 0.16], ["Ga", 0.6667, 0.6667, 0.16], ["Ga", 0.8333, 1.0, 0.16], ["Ga", 0.6667, 0.1667, 0.16], ["Ga", 0.8333, 0.5, 0.16], ["Ga", 0.0, 0.8333, 0.16], ["Ga", 1.0, 0.3333, 0.16], ["N", 0.0, 0.5, 0.1731], ["N", 0.1667, 0.8333, 0.1731], ["N", 0.0, 0.0, 0.1731], ["N", 0.1667, 0.3333, 0.1731], ["N", 0.3333, 0.6667, 0.1731], ["N", 0.3333, 0.1667, 0.1731], ["N", 0.5, 0.5, 0.1731], ["N", 0.6667, 0.8333, 0.1731], ["N", 0.5, 0.0, 0.1731], ["N", 0.6667, 0.3333, 0.1731], ["N", 0.8333, 0.6667, 0.1731], ["N", 0.8333, 0.1667, 0.1731], ["Ga", 0.0, 0.5, 0.2133], ["Ga", 0.1667, 0.8333, 0.2133], ["Ga", 0.0, 0.0, 0.2133], ["Ga", 0.1667, 0.3333, 0.2133], ["Ga", 0.3333, 0.6667, 0.2133], ["Ga", 0.3333, 0.1667, 0.2133], ["Ga", 0.5, 0.5, 0.2133], ["Ga", 0.6667, 0.8333, 0.2133], ["Ga", 0.5, 0.0, 0.2133], ["Ga", 0.6667, 0.3333, 0.2133], ["Ga", 0.8333, 0.6667, 0.2133], ["Ga", 0.8333, 0.1667, 0.2133], ["N", 0.1667, 0.6667, 0.2264], ["N", 0.3333, 1.0, 0.2264], ["N", 0.1667, 0.1667, 0.2264], ["N", 0.3333, 0.5, 0.2264], ["N", 0.5, 0.8333, 0.2264], ["N", 0.5, 0.3333, 0.2264], ["N", 0.6667, 0.6667, 0.2264], ["N", 0.8333, 1.0, 0.2264], ["N", 0.6667, 0.1667, 0.2264], ["N", 0.8333, 0.5, 0.2264], ["N", 0.0, 0.8333, 0.2264], ["N", 1.0, 0.3333, 0.2264], ["H", 0.3333, 1.0, 0.2474], ["H", 0.1667, 0.1667, 0.2474], ["H", 0.3333, 0.5, 0.2474], ["H", 0.5, 0.8333, 0.2474], ["H", 0.6667, 0.6667, 0.2474], ["H", 0.6667, 0.1667, 0.2474], ["H", 0.8333, 0.5, 0.2474], ["H", 0.0, 0.8333, 0.2474], ["H", 1.0, 0.3333, 0.2474], ["O", 0.5612, 0.9405, 0.8192], ["O", 0.9185, 0.1144, 0.8409], ["Dy", 0.0575, 0.0594, 0.6959], ["Dy", 0.7261, 0.9496, 0.7466], ["Dy", 0.9501, 0.6599, 0.6514], ["O", 0.8806, 0.5585, 0.7781], ["O", 0.9169, 0.8432, 0.8104], ["Dy", 0.348, 0.4606, 0.8766], ["Dy", 0.2461, 0.9462, 0.6507], ["O", 0.2154, 0.1585, 0.7982], ["O", 0.847, 0.703, 0.6168], ["O", 0.1509, 0.2979, 0.9628], ["Dy", 0.1216, 0.5896, 0.8789], ["Dy", 0.0389, 0.1531, 0.9308], ["O", 0.6577, 0.8094, 0.612], ["Dy", 0.4269, 0.3105, 0.8216], ["N", 0.5039, 0.477, 0.788], ["Dy", 0.8779, 0.2135, 0.875], ["O", 0.325, 0.1489, 0.6168], ["Dy", 0.9347, 0.4148, 0.9329], ["O", 0.4153, 0.9565, 0.9054], ["O", 0.651, 0.2775, 0.6719], ["O", 0.4897, 0.9906, 0.962], ["O", 0.1659, 0.8002, 0.6157], ["Dy", 0.1078, 0.6268, 0.7627], ["Dy", 0.1281, 0.8765, 0.8219], ["O", 0.9708, 0.9799, 0.96], ["O", 0.1827, 0.8637, 0.7801], ["O", 0.4794, 0.2289, 0.9265], ["O", 0.5289, 0.4963, 0.6694], ["O", 0.1134, 0.6724, 0.832], ["Dy", 0.0828, 0.2453, 0.812], ["N", 0.4467, 0.9602, 0.6683], ["O", 0.4783, 0.5414, 0.9126], ["N", 0.3102, 0.1748, 0.6757], ["N", 0.1531, 0.4148, 0.9033], ["Dy", 0.6807, 0.3601, 0.8698], ["O", 0.755, 0.4155, 0.9125], ["O", 0.3083, 0.9824, 0.8509], ["Dy", 0.3411, 0.39, 0.6968], ["O", 0.1091, 0.3004, 0.7], ["O", 0.7603, 0.1066, 0.6143], ["N", 0.5743, 0.3188, 0.7304], ["O", 0.0949, 0.6973, 0.9138], ["O", 0.344, 0.6773, 0.8626], ["O", 0.1696, 0.1353, 0.7381], ["Dy", 0.8606, 0.9027, 0.6361], ["O", 0.632, 0.8149, 0.6643], ["Dy", 0.1873, 0.5986, 0.6324], ["Dy", 0.5975, 0.4593, 0.9323], ["O", 0.3177, 0.5759, 0.6722], ["N", 0.9152, 0.0913, 0.7771], ["Dy", 0.4664, 0.9306, 0.8608], ["N", 0.7704, 0.2789, 0.9669], ["Dy", 0.4106, 0.7802, 0.6966], ["N", 0.882, 0.9118, 0.7236], ["Dy", 0.9253, 0.4806, 0.8186], ["O", 0.8146, 0.6468, 0.9579], ["O", 0.9602, 0.4268, 0.7314], ["O", 0.9699, 0.4931, 0.6156], ["Dy", 0.5084, 0.3178, 0.6426], ["O", 0.2781, 0.4082, 0.8328], ["O", 0.6634, 0.3129, 0.6143], ["Dy", 0.817, 0.2991, 0.6389], ["O", 0.9616, 0.0988, 0.6597], ["N", 0.444, 0.3129, 0.8684], ["Dy", 0.4818, 0.1348, 0.6998], ["Dy", 0.2718, 0.5964, 0.819], ["Dy", 0.3311, 0.1088, 0.8926], ["Dy", 0.6701, 0.2608, 0.7628], ["Dy", 0.7799, 0.43, 0.7044], ["O", 0.0223, 0.8843, 0.6629], ["O", 0.4639, 0.4558, 0.9648], ["Dy", 0.7779, 0.9508, 0.8118], ["O", 0.1676, 0.8608, 0.9635], ["N", 0.1974, 0.4015, 0.6179], ["Dy", 0.6143, 0.1399, 0.9292], ["O", 0.3737, 0.6906, 0.9627], ["O", 0.8197, 0.6202, 0.688], ["Dy", 0.4567, 0.6217, 0.7618], ["O", 0.0822, 0.5319, 0.9637], ["O", 0.7122, 0.4637, 0.8284], ["N", 0.0811, 0.4398, 0.7928], ["N", 0.5741, 0.0421, 0.7462], ["Dy", 0.571, 0.9299, 0.6348], ["O", 0.3898, 0.7306, 0.6137], ["O", 0.2323, 0.6813, 0.7244], ["Dy", 0.1094, 0.5077, 0.6961], ["Dy", 0.4318, 0.9519, 0.7834], ["Dy", 0.0803, 0.2993, 0.7457], ["Dy", 0.3818, 0.2831, 0.7597], ["Dy", 0.1569, 0.2029, 0.6363], ["O", 0.4925, 0.1834, 0.7894], ["Dy", 0.0285, 0.9726, 0.7649], ["O", 0.8576, 0.1803, 0.9203], ["O", 0.3376, 0.7134, 0.7812], ["O", 0.6755, 0.7897, 0.7786], ["Dy", 0.3077, 0.4937, 0.9427], ["Dy", 0.305, 0.8155, 0.9398], ["O", 0.5106, 0.469, 0.6121], ["Dy", 0.7176, 0.7376, 0.6979], ["O", 0.6496, 0.1444, 0.8759], ["O", 0.5586, 0.7457, 0.7233], ["N", 0.3126, 0.4256, 0.7406], ["O", 0.1149, 0.0257, 0.9096], ["Dy", 0.0036, 0.8198, 0.9357], ["N", 0.9179, 0.4154, 0.8623], ["O", 0.9317, 0.4537, 0.6705], ["Dy", 0.4886, 0.61, 0.6381], ["O", 0.0203, 0.0365, 0.6094], ["O", 0.1607, 0.7108, 0.6675], ["Dy", 0.7326, 0.6154, 0.7956]]}, "definitions": "The barrier for holes is the channel's valence edge less the insulator's, and that for electrons is the insulator's conduction edge less the channel's. By our own rule, the glass's valence edge passes over one filled level for every 20 anions, which in oxides usually puts it 0.2 to 0.7 eV under the highest, and with nitrogen can put it further. Its conduction edge passes over up to as many empty levels that are spread over fewer than ten atoms.", "run_times": ["r²SCAN and HSE06 on the channel's crystal in our DFT code (4 atoms): 11 s on 16 vCPUs (Intel Xeon).", "melt, quench and vibrations of the glass with PET-MAD, 6 runs (97 atoms): 1,680 to 1,815 s each on 4 vCPUs (AMD EPYC).", "r²SCAN relaxation of the glass in our DFT code, 6 runs (97 atoms): 115 to 648 s each on 16 vCPUs (AMD EPYC, Intel Xeon).", "levels of the glass in our DFT code, once with HSE06 and twice with dielectric-dependent PBE0, 6 runs (97 atoms): 254 to 353 s each on 16 vCPUs (AMD EPYC).", "melt and quench of the insulator on the channel with PET-MAD, 10 runs (280 atoms): 1,324 to 10,022 s each on 16 vCPUs (AMD EPYC, Intel Xeon).", "r²SCAN relaxation of the stack in our DFT code, 10 runs (370 atoms): 465 to 1,111 s each on 16 vCPUs (AMD EPYC, Intel Xeon)."]}